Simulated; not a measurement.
{"formula": "Rb6ZrF12", "space_group": "R-3", "property": "orbital make-up of the electronic states", "method": {"name": "r²SCAN, with Löwdin's projections of the states", "program": "our DFT code", "known_error": "In our tests on 61 crystals, our DFT code and VASP agreed within 0.05 eV on a centre and 1 point on a share nine times in ten, but another choice of orbitals often changes a share by 10 to 60% of itself, and typically moves a centre by 0.1 eV, or by 0.3 for an early metal's d and 0.7 for a metal's p."}, "notes": ["Our DFT code projects the states on free atoms' orbitals, made orthogonal by Löwdin's method, and our own script averages over energy, so counts and shares are approximate.", "A shell's centre is the mean energy of the middle 80% of its filled states, over all its element's atoms, and its marks are the means around their 10% and 90% points. Its count includes its share of the bonds, so a formally empty shell has one too.", "What a shell has below the lowest energy that is counted, as in the 2s bands of N, O and F, is left out, so its count can be short.", "Energies are from the Fermi level, and states are counted down to −12 eV, or −17 for Rb 4p. A shell may have gaps between its marks, so its centre is a mean and needn't be a level. Weight in a distant band can pull a mark far out, and the centre too.", "Densities of states are of both spins, and are converged to about 5%, except beside narrow peaks and in dips. Those at the Fermi level are averaged over about 0.1 eV, so beside a steep edge they take in its tail.", "The empty d shell of Rb isn't projected on, though those of Ca, Sr and Ba are. So the other atoms' figures take in part of that weight, and can read up to about a fifth higher than they would beside one of those three.", "The rest of the states lies in shells that aren't named, such as most elements' outer s, or in no orbital, as between the atoms. Most metals' empty p shells aren't projected on, so their neighbours' counts and shares take in part of that weight.", "These states are calculated without spin–orbit coupling, which would split Rb 4p.", "The remaining notes are on the crystal's structure and ground state.", "r²SCAN can give a metal moments that are too large, or that the real one lacks, and can choose the wrong order."], "caution": "The crystal's structure or ground state is in some doubt; see the notes after the results.", "structure": {"cell": {"a": 11.626, "c": 10.828}, "sites": [["Rb", "18f", 0.0681, 0.4773, 0.3173], ["Zr", "3a", 0, 0, 0], ["F", "18f", 0.0427, 0.1616, 0.8971], ["F", "18f", 0.0742, 0.2551, 0.3925]], "relaxed_in": "r²SCAN", "starting_structure": "a calculated one from the Alexandria database"}, "values": {"filled_shells": {"Rb 4p": {"electrons_per_atom": 6.0, "centre_eV": -7.99, "lower_mark_eV": -8.1, "upper_mark_eV": -7.8}, "Zr 4d": {"electrons_per_atom": 1.5, "centre_eV": -4.05, "lower_mark_eV": -4.4, "upper_mark_eV": -3.7}, "F 2p": {"electrons_per_atom": 5.6, "centre_eV": -2.38, "lower_mark_eV": -3.9, "upper_mark_eV": -1.4}}, "states_at_the_fermi_level_per_eV_per_atom": 0.76, "mean_states_per_eV_per_atom_in_ranges_from_the_fermi_level": {"−1.5 to 0 eV": 0.33, "−0.3 to 0 eV": 0.18, "0 to 0.3 eV": 0.35, "0 to 1.5 eV": 0.07}, "shares_at_the_fermi_level_percent": {"F 2p": 97, "the rest": 3}, "states_at_the_fermi_level_per_eV_per_atom_of_its_element": {"Zr 4d": 0.0, "F 2p": 1.18}}, "ground_state": {"method": "r²SCAN", "program": "our DFT code", "energy_above_hull_meV_per_atom": 70, "magnetic_order": "ferromagnetic", "kind_of_order_is_decided_in_this_method": false}, "notes_on_the_results": {"notes": ["Within 1.5 eV of the Fermi level the density of states, per eV and atom and averaged over about 0.1 eV, is highest (2.09) at the lower end of that range. Within 1.5 eV of the Fermi level it is lowest (0.000) at the upper end of that range.", "The remaining notes are on the crystal's structure and ground state.", "The magnetic order is undecided, since the lowest states are too close to rank with confidence.", "The ground state's Fermi level lies less than 0.1 eV above a gap of about 1.1 eV, with 1 electron between them for every 19 atoms, and less than 0.1 eV below a gap of about 5.5 eV, with 2 holes between them for every 19 atoms. The crystal's carriers and moments are those of holes in its anions' p bands. A functional without exact exchange spreads such holes too far, and so can a hybrid on the same symmetric structure. A real crystal would probably trap them, on single anions or in bonds between two, and not be a magnetic metal."]}, "run_times": {"this_property": ["Our DFT code, r²SCAN single point with density of states (19 atoms, 5×5×5 k-mesh, 9×9×9 k-mesh for the density of states, spin-polarised): 1.7 min on 16 vCPUs (Intel Xeon)."]}}